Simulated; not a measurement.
{"material": "Cmcm HfTe₅(021) on R-3c InF₃(01-12)", "family": "metals on semiconductors and insulators", "design": {"substrate": "InF3", "film": "HfTe5", "fit": 1}, "method": "One abrupt interface between two stoichiometric slabs in vacuum, at 0 K, with the film strained to the substrate. Indices are on the axes of each space group's standard setting. Each crystal was relaxed beforehand in r²SCAN+rVV10 in VASP. The learned potential PET-MAD ranked its faces and endings, and with D3 chose the arrangement, and but for magnetic metals and some other magnets set the film's thinning and inner displacements and each slab's far face, which DFT holds as they are. r²SCAN+rVV10 in our DFT code (PAW, 480 eV, dipole correction) relaxed up to 6 Å on each side of the interface, and the same atoms of each slab alone, for up to three pairs of endings. The values are those of the pair with the highest work of separation less the cost of its two cuts, which is the potential's less what the bare slabs gain in DFT. Band edges are those of the unstrained bulk crystals in HSE06, plus any spin–orbit shift from r²SCAN in VASP, lined up by the atoms' potentials in each slab's middle, and followed to the interface along any field there.", "check_against_measurements": {"summary": "The barriers were compared with published measurements on 249 pairs, whatever face was measured and with a pair's two barriers related by its measured gap, and were 0.45 eV off for electrons and 0.53 for holes (root mean square), with the largest misses on wide gaps. Their differences between two substrates under one metal beat predicting none, though for electrons only narrowly without the gaps of over 5 eV, but those between two metals on one substrate didn't: they were 0.44 eV off against 0.38, though 70% of those measured at 0.2 eV or more had the right sign. The works were compared with those of 62 pairs, mostly from liquid drops on ceramics or glass and then raised by 28% (the median by which the solid metals' calculated surface energies exceed their liquids' measured surface tensions), and were 0.76 J/m² too high on average, most of all on nitrides, SiC and diamond, and their differences were worse than predicting none (1.04 against 0.54 J/m²). The dipole is unchecked. Where two metals' barriers were calculated to differ by 0.65 eV or more, the measured difference was typically a third of that, so a ranking of metals is the calculation's, and may not hold in real contacts. The 25 electron barriers that were calculated at 0.6 eV or less, with 1.5 eV or more for holes, were 0.5 eV too low on average. About a fifth of the library was added after this comparison: most of its magnets, ordered alloys and semimetals, every crystal of over 24 atoms, and those with Pr, Nd or a noble gas. Eleven electron barriers with those metals, seven of them Cr's, were then 0.77 eV off, or 0.43 without Cr on BN, which was 2.2 eV too low. Three more were stopped unfinished.", "properties": {"electron barrier": {"bar": "missed, with an error in a change of substrate of 0.63 eV, against a bar of 0.40 and 1.31 for predicting no change", "least_change_taken_as_resolved": "0.65 eV"}, "hole barrier": {"bar": "missed, with an error in a change of substrate of 0.80 eV, against a bar of 0.40 and 1.71 for predicting no change", "least_change_taken_as_resolved": "0.8 eV"}}, "failed": {"a barrier's change between two metals on one substrate": "an error of 0.44 eV, against a bar of 0.40 and 0.38 for predicting no change", "work of separation": "an error in a change of 1.04 J/m², against a bar of 0.45 and 0.54 for predicting no change"}}, "known_limit": "Against measurements of liquid metals on crystals with a gap, this method's works of separation did worse than predicting no change. They are those of ideal, clean faces, and can be many times the measured ones, above all on diamond, SiC and nitrides. Our DFT code often warns that a k-mesh, which is shifted off Γ, lacks the crystal's symmetry. For 107 bulk crystals with that warning, the HSE06 gaps were within 0.1 eV of VASP's. Its effect on the slabs is untested.", "warnings": ["Nothing tests how far the two crystals would react in time, or whether this interface could be grown. Other faces, endings or oxygen contents can give very different values."], "caution": "Some of these results are doubtful; see the notes after them.", "substrate": {"formula": "InF3", "space_group": "R-3c", "lattice_lengths_A": [5.083, 5.083, 14.821], "face": "(01-12)", "cells_in_the_ending": 1, "outer_planes_before_relaxing": "F, F₂ at 1.3 Å, In₂ at 1.9 Å, F₂ at 2.5 Å (the cut goes through a plane of F₂, and leaves it partly filled, with F)", "on_the_relaxed_bare_face": "each element's outermost atom lies at a depth of 0.0 Å for F and 1.7 Å for In", "hse06_gap_eV": 6.44, "r2scan_rvv10_gap_without_spin_orbit_coupling_eV": 5.04, "spin_orbit_coupling_included": true, "bare_ionisation_energy_eV": 11.55, "bare_electron_affinity_eV": 5.11}, "film": {"formula": "HfTe5", "space_group": "Cmcm", "lattice_lengths_A": [3.994, 14.745, 13.71], "face": "(021)", "cells_in_the_ending": 1, "outer_planes_before_relaxing": "Te, Te at 1.4 Å, HfTe at 1.9 Å, Te₂ at 2.7 Å", "on_the_relaxed_bare_face": "each element's outermost atom lies at a depth of 0.0 Å for Te and 2.0 Å for Hf", "note": "The lattice lengths are the unstrained crystal's, and the bare levels the strained film's.", "bare_work_function_eV": 4.62}, "fit": "2 cells of HfTe₅(021) on 4 of InF₃(01-12), with [100] along [20-2-1], in 116.8 Å² and 208 atoms; the film is strained by −2.2% and −4.0% in the plane and +3.4% along its normal", "values": {"electron_barrier_eV": 0.37, "hole_barrier_eV": 6.07, "work_of_separation_J_per_m2": 0.3, "shortest_distance_across_A": 2.15, "interface_dipole_eV": -0.85}, "standard_errors": {"electron_barrier_eV": 0.2, "hole_barrier_eV": 0.2, "interface_dipole_eV": 0.2}, "definitions": {"electron_barrier_eV": "The substrate's conduction edge less the Fermi level.", "hole_barrier_eV": "The Fermi level less the substrate's valence edge.", "work_of_separation_J_per_m2": "The energy to part the interface into two relaxed slabs, with the film still strained.", "shortest_distance_across_A": "The shortest distance between an atom of the substrate and one of the film.", "interface_dipole_eV": "How far joining raises the film's levels against the substrate's, from where a common vacuum level puts them.", "standard_errors": "Rough allowances for tied endings, a field in a slab, charge in r²SCAN's bands or a semimetal's gap on the k-mesh. They aren't statistical, and leave out the method's own error."}, "search": ["the learned potential PET-MAD, with D3's dispersion, relaxed 32 placings of 2 pairs of endings, and has a work of separation of 0.50 J/m² for this one", "InF₃ ends, before relaxing and in one cell of its face, in F, F₂ at 1.3 Å, In₂ at 1.9 Å, F₂ at 2.5 Å (the cut goes through a plane of F₂, and leaves it partly filled, with F)", "HfTe₅ ends, before relaxing and in one cell of its face, in Te, Te at 1.4 Å, HfTe at 1.9 Å, Te₂ at 2.7 Å"], "other_endings": ["in the same DFT with HfTe₅ ending in Te₂, Te at 0.6 Å, Te at 2.0 Å, HfTe at 2.5 Å, which ranks 0.12 J/m² behind: electron barrier 0.26 eV, hole barrier 6.17 eV, dipole −0.79 eV and work of separation 0.19 J/m², with a bare work function of 4.58 eV for HfTe₅ and Te–F nearest across (its joined cell's furthest atom, of Te, moved 0.99 Å; less sure, for charge in r²SCAN's own bands and a rearranged bare slab)"], "bonding": "shortest distance across 2.15 Å (Hf–F, the film's atom first); contacts within 1.17 times their covalent radii and 0.7 Å of both atoms' shortest: Hf–F 0.9 per nm² at 2.15 Å, Te–In 0.9 per nm² at 2.82 Å", "structure": {"cell_A": [[5.083, 5.746, 0.0], [-10.165, 11.492, 0.0], [0.0, 0.0, 46.08]], "symbols": "F F F In In F F F F F F In In F F F F F F In In F F F F F F In In F F F F F F In In F F F F F F In In F F F F F F In In F F F F F F In In F F F F F F In In F F F F F F In In F F F F F F In In F F F F F F In In F F F F F F In In F F F F F F In In F F F F F F In In F F F F F F In In F F F F F F In In F F F F F F In In F F F F F F In In F F F F F F In In F F F Te Te Te Te Te Hf Te Te Hf Te Te Te Te Te Te Te Te Hf Te Te Hf Te Te Te Te Te Te Te Te Hf Te Te Hf Te Te Te Te Te Te Te Te Hf Te Te Hf Te Te Te", "substrate_atoms": 160, "positions_from_the_learned_potential_A": [[-3.43, 11.21, 6.76], [-0.82, 6.42, 8.02], [-1.53, 9.26, 7.93], [-2.54, 11.05, 8.49], [-5.11, 8.15, 8.73], [-4.16, 9.88, 9.21], [-3.38, 7.16, 9.14], [-0.89, 7.89, 10.58], [-1.83, 10.79, 10.45], [-3.43, 8.71, 11.82], [-4.21, 5.84, 11.81], [-5.08, 7.62, 12.42], [-2.54, 10.49, 12.42], [-1.67, 6.54, 13.02], [-0.87, 9.41, 13.02], [-3.35, 10.18, 14.31], [-4.28, 7.31, 14.31], [-0.87, 10.95, 15.6], [-1.67, 8.08, 15.6], [-2.54, 9.87, 16.2], [-5.08, 7.0, 16.2], [-4.21, 8.79, 16.8], [-3.41, 5.92, 16.8], [-0.81, 6.68, 18.09], [-1.74, 9.56, 18.09], [-3.41, 7.45, 19.39], [-4.21, 10.32, 19.39], [-5.1, 6.38, 19.95], [-2.55, 9.25, 19.95], [-1.63, 10.98, 20.64], [-0.92, 8.1, 20.65], [-3.36, 8.83, 21.84], [-4.35, 6.03, 21.9], [-0.94, 9.64, 23.2], [-1.7, 6.7, 23.41], [-2.6, 8.58, 23.72], [-0.22, 11.53, 23.71], [-4.2, 7.46, 24.34], [-3.65, 10.39, 24.17], [-1.69, 8.47, 25.73], [-8.52, 11.21, 6.76], [-0.82, 12.17, 8.02], [-6.62, 9.26, 7.93], [-7.62, 11.05, 8.49], [-5.11, 13.9, 8.73], [-4.16, 15.62, 9.21], [-3.38, 12.9, 9.14], [-5.97, 7.89, 10.58], [-6.92, 10.79, 10.45], [-3.43, 14.46, 11.82], [-4.21, 11.59, 11.81], [-5.08, 13.37, 12.42], [-7.62, 10.49, 12.42], [-1.67, 12.29, 13.02], [-5.95, 9.41, 13.02], [-8.43, 10.18, 14.31], [-4.28, 13.06, 14.31], [-5.95, 10.95, 15.6], [-6.76, 8.08, 15.6], [-7.62, 9.87, 16.2], [-5.08, 12.74, 16.2], [-4.21, 14.54, 16.8], [-3.41, 11.66, 16.8], [-5.89, 6.68, 18.09], [-6.82, 9.56, 18.09], [-3.41, 13.2, 19.39], [-4.21, 16.07, 19.39], [-5.09, 12.12, 19.95], [-7.62, 9.22, 19.96], [-6.72, 10.98, 20.56], [-5.99, 8.12, 20.64], [-3.46, 14.79, 21.89], [-4.27, 11.84, 21.84], [-6.18, 9.85, 23.31], [-1.78, 12.77, 23.15], [-2.79, 14.48, 23.83], [-5.33, 11.66, 23.61], [-4.31, 13.19, 24.47], [-9.02, 10.46, 24.22], [-7.33, 8.9, 25.75], [1.65, 5.46, 6.76], [-5.9, 12.17, 8.02], [-6.62, 15.01, 7.93], [2.54, 5.3, 8.49], [-0.03, 2.41, 8.73], [0.92, 4.13, 9.21], [-8.46, 12.9, 9.14], [-5.97, 13.64, 10.58], [3.25, 5.04, 10.45], [1.65, 2.97, 11.82], [-9.29, 11.59, 11.81], [0.0, 1.88, 12.42], [2.54, 4.75, 12.42], [-6.76, 12.29, 13.02], [-5.95, 15.16, 13.02], [1.74, 4.44, 14.31], [0.81, 1.56, 14.31], [4.21, 5.2, 15.6], [-6.76, 13.82, 15.6], [2.54, 4.12, 16.2], [0.0, 1.25, 16.2], [0.87, 3.04, 16.8], [-8.49, 11.66, 16.8], [-5.89, 12.43, 18.09], [3.35, 3.81, 18.09], [-8.49, 13.2, 19.39], [0.87, 4.58, 19.39], [0.02, 0.62, 19.89], [2.55, 3.5, 19.97], [3.67, 5.16, 21.0], [-5.89, 14.0, 20.44], [1.65, 3.31, 21.87], [-9.27, 11.95, 21.79], [-6.35, 15.22, 23.68], [-6.75, 12.71, 22.46], [-7.97, 13.87, 23.66], [4.66, 5.52, 23.18], [0.4, 1.52, 24.15], [1.32, 4.2, 24.47], [-6.88, 12.53, 24.92], [-3.43, 5.46, 6.76], [4.27, 6.42, 8.02], [-1.53, 3.51, 7.93], [-2.54, 5.3, 8.49], [-0.03, 8.15, 8.73], [0.92, 9.88, 9.21], [1.71, 7.16, 9.14], [-0.89, 2.15, 10.58], [-1.83, 5.04, 10.45], [1.65, 8.71, 11.82], [0.87, 5.84, 11.81], [0.0, 7.62, 12.42], [-2.54, 4.75, 12.42], [3.41, 6.54, 13.02], [-0.87, 3.67, 13.02], [-3.35, 4.44, 14.31], [0.81, 7.31, 14.31], [-0.87, 5.2, 15.6], [-1.67, 2.33, 15.6], [-2.54, 4.12, 16.2], [0.0, 7.0, 16.2], [0.87, 8.79, 16.8], [1.67, 5.92, 16.8], [-0.81, 0.94, 18.09], [-1.74, 3.81, 18.09], [1.67, 7.45, 19.39], [0.87, 10.32, 19.39], [-0.03, 6.38, 19.92], [-2.55, 3.49, 19.99], [-1.58, 5.2, 20.71], [-0.96, 2.29, 20.65], [1.74, 8.86, 21.95], [0.87, 6.05, 21.79], [-1.13, 3.87, 23.38], [2.97, 6.6, 23.46], [2.23, 8.54, 23.94], [0.02, 5.53, 23.54], [0.65, 7.23, 24.51], [-3.73, 4.64, 24.46], [-2.35, 2.75, 25.89], [-5.87, 12.77, 39.32], [-6.16, 15.58, 38.88], [-2.71, 12.52, 38.89], [0.3, 7.32, 37.38], [-2.4, 9.7, 36.99], [-4.65, 11.68, 36.81], [2.1, 5.72, 36.01], [-4.9, 14.46, 36.02], [1.84, 8.52, 35.2], [-0.38, 10.47, 35.06], [-3.07, 12.84, 34.64], [-0.25, 7.8, 33.24], [3.25, 4.7, 32.78], [0.38, 4.72, 32.63], [-6.34, 13.12, 32.4], [-0.3, 10.21, 30.02], [-3.41, 13.06, 30.85], [-5.63, 15.09, 30.34], [1.16, 9.14, 27.88], [1.78, 3.47, 29.32], [-1.86, 9.09, 27.73], [-3.98, 11.06, 28.67], [-6.48, 13.29, 28.21], [-1.55, 11.63, 26.32], [-8.41, 9.89, 39.32], [-8.7, 12.7, 38.88], [-5.25, 9.65, 38.89], [-2.24, 4.44, 37.38], [-4.94, 6.83, 36.99], [-7.19, 8.81, 36.81], [-0.44, 2.85, 36.01], [-7.44, 11.59, 36.02], [-0.71, 5.64, 35.2], [-2.92, 7.59, 35.06], [-5.61, 9.97, 34.64], [-2.79, 4.92, 33.24], [0.71, 1.83, 32.78], [2.92, 7.59, 32.63], [-8.79, 10.24, 32.36], [-2.92, 7.63, 30.18], [-5.87, 10.18, 30.64], [-8.18, 12.21, 30.31], [-1.48, 6.23, 28.31], [4.32, 6.34, 29.32], [-4.39, 6.29, 28.09], [-6.62, 8.13, 28.79], [-9.06, 10.42, 28.16], [-4.58, 8.92, 26.75]], "relaxed_positions_A": [[-3.43, 11.21, 6.76], [-0.82, 6.42, 8.02], [-1.53, 9.26, 7.93], [-2.54, 11.05, 8.49], [-5.11, 8.15, 8.73], [-4.16, 9.88, 9.21], [-3.38, 7.16, 9.14], [-0.89, 7.89, 10.58], [-1.83, 10.79, 10.45], [-3.43, 8.71, 11.82], [-4.21, 5.84, 11.81], [-5.08, 7.62, 12.42], [-2.54, 10.49, 12.42], [-1.67, 6.54, 13.02], [-0.87, 9.41, 13.02], [-3.35, 10.18, 14.31], [-4.28, 7.31, 14.31], [-0.87, 10.95, 15.6], [-1.67, 8.08, 15.6], [-2.54, 9.87, 16.2], [-5.08, 7.0, 16.2], [-4.21, 8.79, 16.8], [-3.41, 5.92, 16.8], [-0.81, 6.68, 18.09], [-1.74, 9.56, 18.09], [-3.41, 7.45, 19.39], [-4.21, 10.32, 19.39], [-5.09, 6.38, 20.0], [-2.55, 9.24, 19.99], [-1.7, 11.04, 20.55], [-0.86, 8.15, 20.56], [-3.28, 8.79, 21.87], [-4.44, 5.91, 21.91], [-0.93, 9.59, 23.13], [-1.66, 6.72, 23.46], [-2.59, 8.61, 23.85], [-0.26, 11.47, 23.81], [-4.24, 7.47, 24.15], [-3.61, 10.47, 24.1], [-1.54, 8.48, 25.72], [-8.52, 11.21, 6.76], [-0.82, 12.17, 8.02], [-6.62, 9.26, 7.93], [-7.62, 11.05, 8.49], [-5.11, 13.9, 8.73], [-4.16, 15.62, 9.21], [-3.38, 12.9, 9.14], [-5.97, 7.89, 10.58], [-6.92, 10.79, 10.45], [-3.43, 14.46, 11.82], [-4.21, 11.59, 11.81], [-5.08, 13.37, 12.42], [-7.62, 10.49, 12.42], [-1.67, 12.29, 13.02], [-5.95, 9.41, 13.02], [-8.43, 10.18, 14.31], [-4.28, 13.06, 14.31], [-5.95, 10.95, 15.6], [-6.76, 8.08, 15.6], [-7.62, 9.87, 16.2], [-5.08, 12.74, 16.2], [-4.21, 14.54, 16.8], [-3.41, 11.66, 16.8], [-5.89, 6.68, 18.09], [-6.82, 9.56, 18.09], [-3.41, 13.2, 19.39], [-4.21, 16.07, 19.39], [-5.09, 12.12, 19.98], [-7.63, 9.22, 19.99], [-6.78, 11.03, 20.49], [-5.94, 8.18, 20.56], [-3.43, 14.78, 21.88], [-4.29, 11.83, 21.84], [-6.16, 9.89, 23.15], [-1.75, 12.75, 23.02], [-2.67, 14.44, 23.81], [-5.31, 11.66, 23.66], [-4.3, 13.27, 24.38], [-8.83, 10.48, 24.24], [-7.21, 8.96, 25.69], [1.65, 5.46, 6.76], [-5.9, 12.17, 8.02], [-6.62, 15.01, 7.93], [2.54, 5.3, 8.49], [-0.03, 2.41, 8.73], [0.92, 4.13, 9.21], [-8.46, 12.9, 9.14], [-5.97, 13.64, 10.58], [3.25, 5.04, 10.45], [1.65, 2.97, 11.82], [-9.29, 11.59, 11.81], [0.0, 1.88, 12.42], [2.54, 4.75, 12.42], [-6.76, 12.29, 13.02], [-5.95, 15.16, 13.02], [1.74, 4.44, 14.31], [0.81, 1.56, 14.31], [4.21, 5.2, 15.6], [-6.76, 13.82, 15.6], [2.54, 4.12, 16.2], [0.0, 1.25, 16.2], [0.87, 3.04, 16.8], [-8.49, 11.66, 16.8], [-5.89, 12.43, 18.09], [3.35, 3.81, 18.09], [-8.49, 13.2, 19.39], [0.87, 4.58, 19.39], [0.01, 0.61, 19.93], [2.54, 3.5, 20.0], [3.53, 5.21, 20.76], [-5.88, 14.0, 20.42], [1.7, 3.27, 21.91], [-9.37, 11.93, 21.84], [-6.26, 15.3, 23.7], [-6.74, 12.72, 22.5], [-7.86, 13.94, 23.76], [4.79, 5.62, 23.47], [0.52, 1.6, 24.32], [1.38, 4.24, 24.51], [-6.8, 12.55, 24.96], [-3.43, 5.46, 6.76], [4.27, 6.42, 8.02], [-1.53, 3.51, 7.93], [-2.54, 5.3, 8.49], [-0.03, 8.15, 8.73], [0.92, 9.88, 9.21], [1.71, 7.16, 9.14], [-0.89, 2.15, 10.58], [-1.83, 5.04, 10.45], [1.65, 8.71, 11.82], [0.87, 5.84, 11.81], [0.0, 7.62, 12.42], [-2.54, 4.75, 12.42], [3.41, 6.54, 13.02], [-0.87, 3.67, 13.02], [-3.35, 4.44, 14.31], [0.81, 7.31, 14.31], [-0.87, 5.2, 15.6], [-1.67, 2.33, 15.6], [-2.54, 4.12, 16.2], [0.0, 7.0, 16.2], [0.87, 8.79, 16.8], [1.67, 5.92, 16.8], [-0.81, 0.94, 18.09], [-1.74, 3.81, 18.09], [1.67, 7.45, 19.39], [0.87, 10.32, 19.39], [-0.01, 6.37, 19.95], [-2.57, 3.49, 20.02], [-1.64, 5.25, 20.63], [-0.91, 2.36, 20.58], [1.76, 8.81, 21.94], [0.83, 6.02, 21.82], [-1.05, 3.87, 23.26], [3.07, 6.65, 23.34], [2.31, 8.57, 23.94], [0.03, 5.55, 23.63], [0.77, 7.23, 24.53], [-3.63, 4.64, 24.41], [-2.07, 2.73, 25.79], [-5.88, 12.81, 39.4], [-6.16, 15.62, 38.97], [-2.71, 12.57, 38.97], [0.29, 7.36, 37.47], [-2.41, 9.74, 37.08], [-4.65, 11.72, 36.9], [2.1, 5.77, 36.1], [-4.9, 14.51, 36.11], [1.83, 8.56, 35.29], [-0.38, 10.51, 35.15], [-3.08, 12.89, 34.72], [-0.25, 7.84, 33.33], [3.25, 4.75, 32.87], [0.38, 4.77, 32.71], [-6.28, 13.11, 32.4], [-0.28, 10.26, 30.01], [-3.44, 13.11, 30.8], [-5.66, 15.15, 30.38], [1.2, 9.17, 27.93], [1.74, 3.54, 29.41], [-1.81, 9.11, 27.76], [-3.98, 11.1, 28.7], [-6.54, 13.38, 28.23], [-1.56, 11.66, 26.31], [-8.42, 9.94, 39.4], [-8.7, 12.75, 38.97], [-5.25, 9.7, 38.97], [-2.25, 4.49, 37.47], [-4.95, 6.87, 37.08], [-7.19, 8.85, 36.9], [-0.45, 2.89, 36.1], [-7.44, 11.63, 36.11], [-0.71, 5.69, 35.29], [-2.92, 7.64, 35.15], [-5.62, 10.02, 34.72], [-2.8, 4.97, 33.33], [0.71, 1.87, 32.87], [2.92, 7.64, 32.71], [-8.78, 10.26, 32.4], [-2.94, 7.69, 30.13], [-5.98, 10.27, 30.65], [-8.22, 12.28, 30.35], [-1.45, 6.26, 28.31], [4.28, 6.4, 29.41], [-4.38, 6.33, 28.07], [-6.63, 8.17, 28.81], [-9.11, 10.5, 28.2], [-4.48, 8.92, 26.7]], "largest_force_eV_per_A": 0.057}, "notes_on_the_results": {"warnings": ["InF₃'s bare levels, and so the dipole, are those of its partly filled plane, and may be far from a real surface's. So may the line-up, where the crystals hardly bond.", "The Fermi level has reached r²SCAN's own conduction band, whose carriers hold it back, so the barriers are less sure. The edges are read just behind the relaxed atoms.", "HfTe₅ has few states at its Fermi level, which its faces, strain or doping can therefore move, and it's calculated without spin–orbit coupling.", "The joined cell has rearranged, moving an atom of F in InF₃ by 1.7 Å and an atom of Te in HfTe₅ by 1.6 Å, and another search could end elsewhere.", "Alone, the slab of InF₃ has rearranged, moving an atom of F by 2.0 Å. Its bare levels are that slab's, and the work is measured against it.", "The calculated cell of InF₃ differs in shape from its measured one by over 5%, so the fit and the strains may not be the real crystal's."]}, "run_times": ["structure search with the learned potential PET-MAD and D3 (208 atoms): 569 s on 16 vCPUs (AMD EPYC).", "r²SCAN+rVV10 potentials and edges of a bulk crystal in our DFT code (8 atoms): 10 s on 16 vCPUs (AMD EPYC).", "HSE06 band edges of a bulk crystal in our DFT code (8 atoms): 8 s on 16 vCPUs (Intel Xeon).", "r²SCAN+rVV10 relaxation of a slab in our DFT code, 5 runs (48 to 208 atoms): 62 to 988 s each on 16 vCPUs (Intel Xeon).", "r²SCAN+rVV10 single point of a slab in our DFT code, 3 runs (160 to 208 atoms): 152 to 684 s each on 60 vCPUs (Intel Xeon).", "r²SCAN+rVV10 single point of a slab in our DFT code, 2 runs (48 atoms): 133 to 176 s each on 16 vCPUs (Intel Xeon)."]}